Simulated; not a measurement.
{"formula": "CsTlAs", "space_group": "C2/m", "property": "electric field gradients and quadrupole couplings", "method": {"name": "r²SCAN+rVV10", "program": "dft", "known_error": "In our tests on 74 crystals, 83 quadrupole couplings of various elements lay typically 10% from the measured ones, and within 25% four times in five, though small ones can be far off."}, "notes": ["The gradients are for atoms at rest. Vzz is the tensor's principal value of largest size. A coupling is the size of eQVzz/h, for the isotope's tabulated quadrupole moment Q (Stone, IAEA, INDC(NDS)-0833, 2021).", "Spin–orbit coupling is left out, which can move the gradients at and beside Tl. In our tests it moved some heavy elements' by next to nothing, and Bi's in Bi₂Se₃ by over half.", "We haven't compared a gradient at Tl with measurement, so the known error doesn't cover it."], "caution": "The crystal's structure or ground state is in some doubt; see the notes after the results.", "values": {"sites": {"Cs": {"Vzz_1e21_V_per_m2": 4.88, "asymmetry": 0.09, "isotope": "133Cs", "quadrupole_coupling_size_MHz": 0.405, "highest_NQR_line_MHz": 0.087}, "Tl": {"Vzz_1e21_V_per_m2": 23.2, "asymmetry": 0.43}, "As": {"Vzz_1e21_V_per_m2": 17.0, "asymmetry": 0.58, "Vzz_axis": "towards a neighbouring As", "isotope": "75As", "quadrupole_coupling_size_MHz": 128, "highest_NQR_line_MHz": 67.6}}}, "structure": {"cell": {"a": 13.242, "b": 7.769, "c": 4.578, "beta": 108.57}, "sites": [["Cs", "4i", 0.1846, 0, 0.6825], ["Tl", "4g", 0, 0.2796, 0], ["As", "4i", 0.4036, 0, 0.3625]], "relaxed_in": "r²SCAN+rVV10", "starting_structure": "a calculated one from the Open Quantum Materials Database"}, "ground_state": {"method": "r²SCAN+rVV10", "program": "dft", "energy_above_hull_meV_per_atom": 15, "magnetic_order": "none"}, "notes_on_the_results": {"notes": ["By Löwdin's projections, As's p orbital along the axis of Vzz holds 0.98 electrons, and the two across it 1.28 each on average. These counts move charge from anions to cations, so they compare only between sites with like neighbours, and to about 0.03 electron. In our tests such counts followed large changes of a gradient, but not always those of about 10%.", "The remaining notes are on the crystal's structure and ground state.", "In r²SCAN+rVV10, a gap as narrow as this crystal's is often half the real one, or less."]}, "run_times": {"this_property": ["r²SCAN+rVV10 single point with electric field gradients (6 atoms, 189 k-points): 24 s on 4 vCPUs (Intel Xeon).", "r²SCAN+rVV10 single point (6 atoms, 189 k-points): 28 s on 4 vCPUs (Intel Xeon).", "Together these used 3.5 vCPU-minutes."]}}